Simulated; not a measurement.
{"formula": "Pa2Os2In", "space_group": "P4/mbm", "property": "electric field gradients and quadrupole couplings", "method": {"name": "r²SCAN", "program": "dft", "known_error": "These runs use's own PAW data, which differ from the ground state's."}, "notes": ["The gradients are for atoms at rest. Vzz is the tensor's principal value of largest size. A coupling is the size of eQVzz/h, for the isotope's tabulated quadrupole moment Q (Stone, IAEA, INDC(NDS)-0833, 2021).", "Spin–orbit coupling is left out, which can move the gradients at and beside Pa, Os and In. In our tests it moved some heavy elements' by next to nothing, and Bi's in Bi₂Se₃ by over half.", "We haven't compared a gradient at Os with measurement, so the known error doesn't cover it.", "The remaining notes are on the crystal's structure and ground state.", "Few compounds of Pa have been made, so a missing competing phase is likelier than usual.", "DFT can miss strong correlation in the 5f bands of protactinium, so the real states at the Fermi level may be quite different."], "caution": "Some of these results are doubtful; see the notes after them.", "structure": {"cell": {"a": 7.659, "c": 3.576}, "sites": [["Pa", "4g", 0.1662, 0.6662, 0], ["Os", "4h", 0.3634, 0.8634, 0.5], ["In", "2b", 0, 0, 0.5]], "relaxed_in": "r²SCAN", "starting_structure": "a calculated one, made by putting other elements into a structure from the Materials Project or the Crystallography Open Database and relaxing it with the learned potential PET-OMat"}, "values": {"sites": {"Pa": {"Vzz_1e21_V_per_m2": null}, "Os": {"Vzz_1e21_V_per_m2": 22.7, "asymmetry": 0.44, "Vzz_axis": "along c", "isotope": "189Os", "quadrupole_coupling_size_MHz": 473, "highest_NQR_line_MHz": 244}, "In": {"Vzz_1e21_V_per_m2": 6.61, "asymmetry": 0.0, "isotope": "115In", "quadrupole_coupling_size_MHz": 123, "highest_NQR_line_MHz": 20.6}}}, "ground_state": {"method": "r²SCAN", "program": "dft", "energy_above_hull_meV_per_atom": 8, "magnetic_order": "none"}, "notes_on_the_results": {"notes": ["In 10²¹ V/m², Vzz comes out as +7.83 (asymmetry 0.28) at Pa. That isn't given as a value, since the f shell may be partly filled, and this calculation can't be relied on for which of its orbitals are filled.", "By Löwdin's projections in the DFT code, Os's d orbitals hold 6.97 electrons, and dxy + dx²−y² − (dxz + dyz)/2 − dz² is −0.02, with z along the axis of Vzz. These counts move charge from anions to cations, so they compare only between sites with like neighbours, and to about 0.03 electron. A positive imbalance makes Vzz more positive, but uneven p orbitals, which aren't counted, often outweigh it.", "At In, a coarser mesh of k-points may change the gradient by up to a quarter, or by 0.04 × 10²¹ V/m² where it is small."]}, "run_times": {"this_property": ["r²SCAN single point with electric field gradients (10 atoms, 1,944 k-points): 1.8 min on 4 vCPUs (Intel Xeon).", "r²SCAN single point with electric field gradients on a coarser k-mesh as a check (10 atoms, 882 k-points): 74 s on 4 vCPUs (Intel Xeon).", "r²SCAN single point (10 atoms, 448 k-points): 27 s on 4 vCPUs (AMD EPYC).", "Together these used 14 vCPU-minutes."]}}